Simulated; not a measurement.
{"formula": "LaCuSnS3", "space_group": "P2_1/m", "property": "band gap", "method": {"name": "HSE06, without phonons or spin–orbit coupling, but for the values that name the coupling", "program": "dft", "known_error": "In our tests on 80 compounds of Cu or Ag, HSE06 missed the measured gap by 0.35 eV on average, and was usually too narrow."}, "notes": ["The change that spin–orbit coupling makes to the gap is from HSE06 made self-consistent with it.", "Coordinates of k are in the reciprocal axes of the conventional cell."], "caution": "The crystal's structure or ground state is in some doubt; see the notes after the results.", "values": {"band_gap_eV": 1.54, "gap_type": "indirect, but nearly direct", "valence_top_at": "zone-boundary point k = (0, 0, 0.5)", "conduction_bottom_at": "Γ", "least_direct_gap_eV": 1.55, "least_direct_gap_at": "Γ", "band_gap_with_spin_orbit_eV": 1.53, "gap_type_with_spin_orbit": "direct, or nearly so", "least_direct_gap_with_spin_orbit_eV": 1.53}, "structure": {"cell": {"a": 8.456, "b": 4.013, "c": 8.583, "beta": 99.42}, "sites": [["La", "2e", 0.1612, 0.25, 0.1914], ["Cu", "2e", 0.5839, 0.25, 0.5761], ["Sn", "2e", 0.6672, 0.25, 0.2013], ["S", "2e", 0.0912, 0.25, 0.8424], ["S", "2e", 0.3029, 0.25, 0.5063], ["S", "2e", 0.608, 0.25, 0.8624]], "relaxed_in": "r²SCAN", "starting_structure": "a calculated one from the Open Quantum Materials Database"}, "ground_state": {"method": "r²SCAN", "program": "dft", "energy_above_hull_meV_per_atom": 130, "band_gap_eV": 0.92, "band_gap_with_spin_orbit_eV": 0.91, "magnetic_order": "none"}, "notes_on_the_results": {"notes": ["The remaining notes are on the crystal's structure and ground state.", "The crystal's relaxation moved far from the starting structure."]}, "run_times": {"this_property": ["HSE06 single point with band energies, 2 runs (12 atoms): 6 s (12 k-points, bands at 1 k-point) and 37 s (72 k-points, bands at 4 k-points) on 16 vCPUs.", "HSE06+SOC single point with band energies (12 atoms, 12 k-points, bands at 1 k-point): 81 s on 16 vCPUs (Intel Xeon).", "Together these used 33 vCPU-minutes."]}}